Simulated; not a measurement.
{"fragment": "cyclo[CCH2CH2CHCCHCH2CH]", "formula": "C8H9", "face": "Pt(111)", "about": "Part of a network of reactions for the thermal atomic layer deposition of Pt on itself. The slab was cut from the crystal at rev-vdW-DF2's lattice (a = 3.954 Å), and is 6.8 Å thick, with its lowest 50% of atoms held. In rev-vdW-DF2's tests of this slab with Cl, CO and an adatom, a finer k-mesh than the energies' moved an energy of adsorption by up to 0.02 eV (1.5%), a wider cell (where the site was the same) by 0.03 eV (1.7%), and more held layers by 0.04 eV (2.7%), where the percentages are of those energies' mean size.", "method": "Plane-wave PAW DFT. rev-vdW-DF2 made the structures and vibrations, from starts that learned potentials proposed, and r²SCAN+rVV10, optB88-vdW and RPBE are single points on those structures. optB88-vdW is close kin to rev-vdW-DF2, so their agreement shows little, and RPBE has no dispersion, so it binds large fragments too weakly. A star marks what is adsorbed. Each fragment is alone in its cell on a clean face, where a film that grows is crowded and rough. Energies are electronic, with no zero-point energy unless they say so. The slab is Pt76, with its lowest 38 atoms held, in a cell of 1.29 nm² by 25 Å, with a dipole correction. Its k-mesh is 2×2 shifted for structures and 3×3 shifted for energies, which are extrapolated from a Gaussian smearing of 0.2 eV. Each energy had a search for lower electronic states. rev-vdW-DF2's also tested for a magnet, and the other methods have spin only where it found one. Free molecules and solids were relaxed in rev-vdW-DF2 too, in cells and meshes of their own, and each method has one cutoff for them and the slab. Atoms count as bonded within 1.22 times the sum of their covalent radii plus 0.1 Å, and hollows of different stacking aren't told apart. Wavenumbers are with the slab held still, so by the reduced mass the stretch of a bond to one of its atoms is too low, by up to about half where that atom is much the lighter.", "search": "The learned potential PET-MAD relaxed 112 starts, which were made by docking it at random sites. It then tried 96 changes to the lowest. Another learned potential relaxed 144 more starts. DFT relaxed 2 of the proposed structures.", "known_errors": ["Against 9 binding energies of H, O and small molecules on Ru, Rh and Ir, derived from measurements, the mean absolute error was 0.33 eV (29% of the mean size) in rev-vdW-DF2, 0.49 (43%) in r²SCAN+rVV10, 0.33 (29%) in optB88-vdW and 0.29 (25%) in RPBE. In rev-vdW-DF2, all of them were too strong. RPBE's error is mostly that of NH₃ and two alkanes, which it binds too weakly or not at all. In rev-vdW-DF2, 7 differences between them of over 0.2 eV (0.61 on average) were 25% off, and 100% had the right sign. So rev-vdW-DF2 missed our pass mark (0.2 eV and 25%, with differences under 50% off and 85% right in sign). Trends between faces are barely tested. No measured case had a halogen, a precursor or a large ligand, or was on Mo or a compound.", "A random 75 early fragments were searched again, about three times as hard and from another seed. In rev-vdW-DF2 that found a state over 0.1 eV lower (3% of a mean formation energy) in 6 of them, by at most 0.8 eV. The larger ones among them had had about 50 to 65 starts on PET-MAD, where later ones have 112."], "first_starts_that_became_something_else_on_PET-MAD": {"[CH]1[CH2][CH][C]2[CH2][CH2][CH][C]12*": 11, "cyclo[CCCH2CHCCH2CH2CH]* + H*": 4, "cyclo[CCCH2CH2CHCCHCH2]* + H*": 3, "[C]1[CH][CH2][CH2][C]2[CH][CH2][CH]12*": 1, "others": 3}, "formation_energy_eV": {"reaction": "8 CH4(g) → cyclo[CCH2CH2CHCCHCH2CH]* + 11.5 H2(g)", "rev-vdW-DF2": 6.8, "r²SCAN+rVV10": 7.43, "optB88-vdW": 6.96, "RPBE": 9.99, "range": "3.19 eV, 41% of their mean size (0.63 eV without RPBE)", "signs": "agree"}, "in_rev-vdW-DF2": {"bonded": "C to 2 Pt (×2); C to 1 Pt (×3)", "bonds_to_the_slab_Å": {"C1–Pt(s)": [2.03, 2.11], "C2–Pt(s)": [2.12], "C7–Pt(s)": [2.11], "C9–Pt(s)": [2.06, 2.1], "C16–Pt(s)": [2.18]}, "own_bonds_Å": {"C1–C2": 1.49, "C2–C4": 1.53, "C4–C7": 1.53, "C7–C9": 1.49, "C9–C10": 1.52, "C10–C13": 1.55, "C1–C16": 1.49, "C13–C16": 1.53}, "bader_charge_e": 0.02, "bader_charges_e": {"C1": -0.15, "C2": -0.03, "C4": 0.05, "C7": -0.03, "C9": -0.13, "C10": 0.03, "C13": 0.04, "C16": -0.02}, "work_function_eV": {"clean": 5.95, "with_it": 4.74}, "d_band_centre_of_the_bonded_atoms_when_clean_eV": -2.18, "largest_move_of_a_slab_atom_Å": 0.31, "wavenumbers_cm-1": "165 189 210 242 262 306 350 377 394 430 444 519 542 618 659 691 774 793 830 842 869 903 934 949 971 981 991 1053 1088 1137 1140 1155 1175 1197 1236 1256 1271 1305 1310 1383 1397 1420 2812 2842 2894 2920 2936 2941 2949 2978 2980", "poses_and_their_eV_above_it_on_the_structures_mesh": [["C to 2 Pt (×2); C to 1 Pt (×3)", 0.0], ["C to 2 Pt (×2); C to 1 Pt (×3)", 0.07]], "structure_Å": "C1 0.00 0.00 1.52; C2 -0.73 1.19 2.03; H3 -1.65 0.91 2.58; C4 0.04 2.29 2.76; H5 0.34 1.91 3.76; H6 -0.63 3.14 2.94; C7 1.30 2.79 2.04; H8 1.79 3.60 2.60; C9 2.26 1.72 1.63; C10 2.84 0.74 2.64; H11 3.19 1.32 3.52; H12 3.75 0.29 2.19; C13 1.93 -0.42 3.12; H14 2.58 -1.23 3.48; H15 1.34 -0.08 3.99; C16 0.91 -1.00 2.14; H17 0.37 -1.84 2.61; Pt(s) 1.30 0.76 0.03; Pt(s) -1.04 -0.91 0.03; Pt(s) -1.39 1.91 0.14; Pt(s) 0.88 3.60 0.13; Pt(s) 3.50 2.43 0.15; Pt(s) 1.56 -1.98 0.31"}, "run_times": ["a search for a fragment's poses with the learned potential PET-MAD (93 atoms): 700 s on 16 vCPUs (Intel Xeon).", "relaxations with a learned potential, and not DFT (93 atoms): 18 s on one shared H100.", "rev-vdW-DF2 relaxation of a slab, 3 runs (76 to 93 atoms): 85 to 243 s each on 16 vCPUs (Intel Xeon).", "rev-vdW-DF2 single point on a slab, with a search for lower electronic states, 3 runs (76 to 93 atoms): 26 to 485 s each on 16 vCPUs (AMD EPYC).", "r²SCAN+rVV10 single point on a slab, with a search for lower electronic states, 2 runs (76 to 93 atoms): 201 to 914 s each on 16 vCPUs (AMD EPYC, Intel Xeon).", "optB88-vdW single point on a slab, with a search for lower electronic states, 2 runs (76 to 93 atoms): 106 to 143 s each on 16 vCPUs (AMD EPYC, Intel Xeon).", "RPBE single point on a slab, with a search for lower electronic states, 2 runs (76 to 93 atoms): 88 to 134 s each on 16 vCPUs (AMD EPYC, Intel Xeon).", "rev-vdW-DF2 force constants of an adsorbate by finite differences in the DFT code, 3 runs (93 atoms): 1,164 to 1,589 s each on 16 vCPUs (AMD EPYC, Intel Xeon)."]}